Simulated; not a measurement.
{"step": "cyclo[C(CC)CHCH(O)CHCH]* → CHCHCH(O)CHCCC*", "face": "Ru(10-11)", "about": "Part of a network of reactions for the thermal atomic layer deposition of Ru on itself. The slab was cut from the crystal at rev-vdW-DF2's lattice (a = 2.711, c = 4.276 Å), and is 6.5 Å thick, with its lowest 50% of atoms held. In rev-vdW-DF2 its surface energy is 10% above that of the lowest face that was tried, (0001). In rev-vdW-DF2's tests of this slab with Cl, CO and an adatom, a finer k-mesh than the energies' moved an energy of adsorption by up to 0.02 eV (1.0%), a wider cell (where the site was the same) by 0.008 eV (0.4%), and more held layers by 0.09 eV (4.8%), where the percentages are of those energies' mean size.", "method": "Plane-wave PAW DFT in our DFT code. rev-vdW-DF2 made the structures and vibrations, from starts that learned potentials proposed, and r²SCAN+rVV10, optB88-vdW and RPBE are single points on those structures. optB88-vdW is close kin to rev-vdW-DF2, so their agreement shows little, and RPBE has no dispersion, so it binds large fragments too weakly. A star marks what is adsorbed. Each fragment is alone in its cell on a clean face, where a film that grows is crowded and rough. Energies are electronic, with no zero-point energy unless they say so. The slab is Ru56, with its lowest 28 atoms held, in a cell of 0.93 nm² by 22.5 Å, with a dipole correction. Its k-mesh is 2×2 shifted for structures and 3×3 for energies, which are extrapolated from a Gaussian smearing of 0.2 eV. Each energy had a search for lower electronic states. rev-vdW-DF2's also tested for a magnet, and the other methods have spin only where it found one. Wavenumbers are with the slab held still, so by the reduced mass the stretch of a bond to one of its atoms is too low, by up to about half where that atom is much the lighter. Reactants and products are each at their lowest found, and apart, from runs that aren't among those timed here. Atoms count as bonded within 1.22 times the sum of their covalent radii plus 0.1 Å, and hollows of different stacking aren't told apart.", "search": "The learned potential PET-MAD began 18 scans and 40 guesses with the bonds half made, and refined the lowest, which it also tried at 24 other places. Another learned potential climbed from 32 copies of the lowest tops. DFT tried 1 of the lowest paths, and a lower one may exist. Moves between sites and conformers are taken to be faster than the step. One calculator jumped between all these structures, which is the likely cause of any warning on its trajectory's energy.", "known_errors": ["Against 15 barriers of small molecules on Ru, Rh, Ir and NiAl, derived from measurements (three are those of functionals that match molecular beams, one of them RPBE), the mean absolute error was 0.41 eV (46% of the mean size) in rev-vdW-DF2, 0.50 (55%) in r²SCAN+rVV10, 0.35 (39%) in optB88-vdW and 0.16 (18%) in RPBE. On average rev-vdW-DF2 put the 7 from the gas 0.56 eV (77%) too low, the 5 splittings on the surface 0.29 eV (31%) too low and the 3 recombinations 0.28 eV (22%) too high. In rev-vdW-DF2, 29 differences between them of over 0.2 eV (0.87 on average) were 58% off, and 86% had the right sign. So rev-vdW-DF2 missed our pass mark (0.2 eV and 25%, with differences under 50% off and 85% right in sign). RPBE met it. Trends between faces are barely tested. No measured case had a halogen, a precursor or a large ligand, or was on Mo or a silicide.", "A random 162 steps were searched again on PET-MAD alone, about three times as hard and from another seed. In rev-vdW-DF2 its top was over 0.1 eV lower (about 14% of a typical barrier) in 24, and that much higher in 11. Only 10 of the lower ones were converged saddles that lead to the products, and those were at most 0.5 eV lower.", "As a test of the program alone, VASP made r²SCAN+rVV10 single points on the same structures for 1099 steps of smaller fragments without spin. Its barriers differed from our DFT code's by a mean 0.004 eV (0.6% of their mean size), and by at most 0.03."], "outcome": "The top is a saddle that was converged on DFT's forces, with a negative curvature along its mode. DFT relaxations from its two sides gave the structures before and after it. Those could stop at 0.05 eV/Å, so either may be a shelf and no true minimum.", "top_above_the_reactants_eV": {"rev-vdW-DF2": 1.1, "r²SCAN+rVV10": 1.1, "optB88-vdW": 1.17, "RPBE": 1.13, "range": "0.07 eV, 6% of their mean size (0.07 eV without RPBE)"}, "reaction_energy_eV": {"rev-vdW-DF2": 0.4, "r²SCAN+rVV10": 0.35, "optB88-vdW": 0.48, "RPBE": 0.43, "range": "0.13 eV, 31% of their mean size (0.13 eV without RPBE)", "signs": "agree"}, "rates": {"about": "By transition-state theory, at kT/h over the highest in free energy of the top and the two sides, with no tunnelling, diffusion or count of equivalent paths. Where two fragments meet, a constant is per site, and is to be multiplied by both coverages. The adsorbate's atoms vibrate harmonically on a rigid slab, with imaginary modes and those under 50 cm⁻¹ raised to that, which understates the entropy of what is loosely bound.", "°C": [200, 300, 400], "forward": {"rev-vdW-DF2_zero_point_change_to_the_top_eV": -0.11, "rev-vdW-DF2_prefactor_over_the_top_at_300_°C_per_s": "1.6e+13", "log10_rate_constant_per_s": {"rev-vdW-DF2": [2.6, 4.6, 5.9], "r²SCAN+rVV10": [2.6, 4.5, 5.9], "optB88-vdW": [1.9, 4.0, 5.4], "RPBE": [2.3, 4.3, 5.7], "range": [0.7, 0.6, 0.5], "range_without_RPBE": [0.7, 0.6, 0.5]}}, "backward": {"rev-vdW-DF2_zero_point_change_to_the_top_eV": 0.0, "rev-vdW-DF2_prefactor_over_the_top_at_300_°C_per_s": "9.8e+12", "log10_rate_constant_per_s": {"rev-vdW-DF2": [5.5, 6.9, 7.8], "r²SCAN+rVV10": [5.0, 6.4, 7.4], "optB88-vdW": [5.6, 6.9, 7.9], "RPBE": [5.5, 6.9, 7.8], "range": [0.6, 0.5, 0.5], "range_without_RPBE": [0.6, 0.5, 0.5]}}}, "in_rev-vdW-DF2": {"apart": {"cyclo[C(CC)CHCH(O)CHCH]*": "C to 4 Ru; C to 2 Ru; C to 1 Ru (×4); O to 2 Ru", "CHCHCH(O)CHCCC*": "C to 4 Ru; C to 2 Ru (×2); C to 1 Ru (×2); O to 2 Ru; C to 3 Ru; H to 1 Ru"}, "along_the_path": {"before": {"eV_against_the_top_on_the_structures_mesh": -1.1, "parting_C3–C4_Å": 1.45, "bonded": "C to 4 Ru; C to 2 Ru; C to 1 Ru (×4); O to 2 Ru"}, "top": {"eV_against_the_top_on_the_structures_mesh": 0.0, "parting_C3–C4_Å": 2.05, "bonded": "C to 4 Ru; C to 2 Ru (×2); C to 3 Ru; C to 1 Ru (×2); O to 2 Ru"}, "after": {"eV_against_the_top_on_the_structures_mesh": -0.58, "parting_C3–C4_Å": 2.75, "bonded": "C to 4 Ru; C to 2 Ru; C to 3 Ru (×2); H to 1 Ru; C to 1 Ru (×2); O to 2 Ru"}}, "at_the_top": {"bonds_to_the_slab_Å": {"C1–Ru(s)": [2.08, 2.11, 2.31, 2.31], "C2–Ru(s)": [2.08, 2.19], "C3–Ru(s)": [2.06, 2.47], "C4–Ru(s)": [2.17, 2.18, 2.42], "C6–Ru(s)": [2.13], "O10–Ru(s)": [2.07, 2.13], "C11–Ru(s)": [2.19]}, "own_bonds_Å": {"C1–C2": 1.39, "C2–C3": 1.41, "C4–C6": 1.45, "C6–C8": 1.51, "C8–O10": 1.46, "C3–C11": 1.44, "C8–C11": 1.52}, "bader_charge_e": -1.69, "bader_charges_e": {"C1": -0.41, "C2": -0.3, "C3": -0.16, "C4": -0.35, "C6": -0.11, "C8": 0.48, "O10": -0.96, "C11": -0.09}, "work_function_eV": {"clean": 5.2, "with_it": 4.47}, "d_band_centre_of_the_bonded_atoms_when_clean_eV": -1.38, "largest_move_of_a_slab_atom_Å": 0.13, "wavenumbers_cm-1": "402i 169 183 251 319 336 353 386 395 412 435 454 467 498 518 546 683 694 816 836 858 892 914 995 1038 1123 1152 1224 1243 1293 1299 1445 2777 2861 3024 3038", "structure_Å": "C1 0.00 0.00 0.96; C2 -1.23 0.10 1.58; C3 -2.44 -0.61 1.73; C4 -2.60 -2.64 1.55; H5 -1.91 -3.32 2.11; C6 -4.02 -2.70 1.88; H7 -4.36 -3.60 2.41; C8 -4.74 -1.43 2.26; H9 -4.99 -1.43 3.34; O10 -6.03 -1.34 1.60; C11 -3.82 -0.26 1.93; H12 -4.01 0.66 2.48; Ru(s) 1.13 1.28 -0.22; Ru(s) 1.06 -1.37 -0.24; Ru(s) -1.55 1.44 0.04; Ru(s) -1.57 -1.43 0.06; Ru(s) -3.81 0.01 -0.23; Ru(s) -3.80 -2.81 -0.24; Ru(s) -1.52 -4.15 0.01; Ru(s) -6.45 -2.77 0.07; Ru(s) -6.39 0.01 0.08"}}, "run_times": ["a search for a fragment's poses with the learned potential PET-MAD (68 atoms): 630 s on 16 vCPUs (AMD EPYC).", "a search for a step's saddles with the learned potential PET-MAD (68 atoms): 543 s on 16 vCPUs (AMD EPYC).", "rev-vdW-DF2 search for a saddle and its ends in our DFT code, with the learned potential PET-MAD choosing the steps (68 atoms): 289 s on 16 vCPUs (AMD EPYC).", "rev-vdW-DF2 relaxation of a slab in our DFT code (56 atoms): 27 s on 16 vCPUs (AMD EPYC).", "rev-vdW-DF2 single point on a slab in our DFT code, with a search for lower electronic states, 3 runs (56 to 68 atoms): 19 to 234 s each on 16 vCPUs (AMD EPYC).", "r²SCAN+rVV10 single point on a slab in our DFT code, with a search for lower electronic states, 2 runs (56 to 68 atoms): 134 to 146 s each on 16 vCPUs (AMD EPYC).", "optB88-vdW single point on a slab in our DFT code, with a search for lower electronic states, 2 runs (56 to 68 atoms): 45 to 94 s each on 16 vCPUs (AMD EPYC, Intel Xeon).", "RPBE single point on a slab in our DFT code, with a search for lower electronic states, 2 runs (56 to 68 atoms): 31 to 65 s each on 16 vCPUs (AMD EPYC, Intel Xeon).", "searches for saddles and their ends with a learned potential, and not DFT (68 atoms): 20 s on one shared H100.", "rev-vdW-DF2 force constants of an adsorbate by finite differences in our DFT code, 2 runs (68 atoms): 387 to 578 s each on 16 vCPUs (AMD EPYC)."]}